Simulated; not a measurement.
{"material": "amorphous SiO₂/largely crystalline HfO₂ with an oxide layer of 50% Mg and 50% Th", "family": "dipole layers between amorphous silica and largely crystalline hafnia", "design": {"dopant": "Th", "codopant": "Mg", "share": 50}, "added_cations_1e14_per_cm2": {"Mg": 3.63, "Th": 3.63}, "method": "Learned potentials made this structure. NEP89 quenched the two films, and PET-MAD relaxed them, and then, with every mass set to 25 u, melted the middle of the stack at 5000 K, held it at 3200 K for 4.5 ps, cooled it to 1400 K in 9 ps and then to 100 K, and relaxed it. r²SCAN at 500 eV (PAW, Γ point, dipole correction) then relaxed it for up to 12 steps, towards 0.12 eV/Å. Atoms tagged 0 stayed where the potentials put them, and those tagged 2 moved as one body. The undoped stacks' and crystalline oxides' values were calculated beforehand in the DFT code, with the same PAW files. A threshold shift is the vacuum step of a blank, which is the same stack with a layer of HfO₂, less this stack's.", "check_against_measurements": "This method missed its check: for six elements, differences between mean shifts were 0.32 V off, where 0.25 was allowed and predicting no change gives 0.44. That supports a large change's direction, and not its size. The other quantities are unchecked. No measured shift was compared for Th.", "limits": "There is no silicon channel, gate metal or fixed charge, and the layer was put at the interface by hand. The potentials have no explicit long-range electrostatics. PET-MAD's energies favour large dipoles more than r²SCAN's do, so it probably exaggerates differences between layers. The slab's free faces can set its gap. The melt's height is fixed by an assumed volume for each oxide, which the added thickness mostly repeats.", "note": "This is one small glass. Its step scatters from glass to glass by 0.6 to 1.2 V, depending on the layer, so only the mean of many is a prediction. A state's shares are as the DFT code divides it among the atoms, and another division would give other shares.", "zero_of_the_shifts": "The blank only adds HfO₂ to HfO₂, which should shift nothing, yet its vacuum step lies 0.26 ± 0.05 V from that of the stack with no layer, for an unknown cause. So the zero of these shifts is unsure by about that much, and those from the blank were mostly more negative than the measured ones.", "threshold_shift_of_all_cells_V": {"mean": -0.279, "standard_error": 0.066, "cells": 128, "mean_from_the_stack_with_no_layer": -0.014}, "r2SCAN": {"vacuum_step_hafnia_less_silica_eV": -0.414, "slab_gap_eV": 3.789, "highest_filled_state_shares": {"O": 0.95, "Si": 0.01, "Hf": 0.01, "Mg": 0.01, "Th": 0.02}, "lowest_empty_state_shares": {"O": 0.61, "Si": 0.36, "Hf": 0.0, "Mg": 0.02, "Th": 0.01}, "threshold_shift_V": -1.231, "largest_force_left_eV_per_angstrom": 0.053, "dopants": {"Mg": {"effective_coordination_number": 4.18, "oxygen_bond_angstrom": 2.013, "share_of_its_oxygens_on_Si": 0.56, "share_of_its_oxygens_on_Hf": 0.31}, "Th": {"effective_coordination_number": 6.6, "oxygen_bond_angstrom": 2.374, "share_of_its_oxygens_on_Si": 0.39, "share_of_its_oxygens_on_Hf": 0.57}}, "Si_O_Si_bridges": 41, "oxygens_on_one_Si": 13, "O_O_bonds": 0}, "structure_from_the_learned_potentials": {"cell_angstrom": [10.5, 10.5, 29.0], "elements": "O Si Si O O Si Si O O Si O O Si O O O O O Si O O O O O O O O O Si O O Si O O O Si Si O O O Si O O O Si O O Si O O Si Si Si O Si O O O O Si O O Si Si Si O Si Si O O O O O O Hf O Hf Hf O O O O Hf Hf O Hf O O O O O O Hf Hf O O Hf Hf O O Hf O O Hf Hf O O O O Hf Hf O O Hf O O Hf O O O O O Hf O O Hf O Hf O Hf O O O O Hf O O O Hf O O O O Hf O O O Mg O Th O Mg O O O O O O Th O Mg Th Mg Th", "tags": "01110100000101101000111101010101000000001111011110100011100101011101100111221122212122111222121122112212222111121121112212121211122222121122112111111111111111111111", "positions_angstrom": [[0.079, 10.281, 7.746], [2.799, 3.205, 14.427], [5.624, 5.81, 10.355], [0.767, 3.694, 9.884], [1.404, 2.57, 7.543], [7.056, 3.168, 9.207], [5.028, 10.358, 7.111], [2.867, 2.865, 5.432], [10.083, 4.404, 7.766], [9.795, 4.608, 6.155], [2.537, 8.238, 8.515], [6.328, 1.849, 9.831], [1.362, 2.436, 5.921], [7.917, 7.881, 11.908], [7.836, 8.732, 14.36], [9.0, 10.304, 5.587], [6.372, 7.24, 10.033], [5.268, 10.115, 8.69], [1.043, 3.939, 8.342], [8.203, 4.44, 5.804], [8.484, 9.191, 9.448], [4.147, 5.615, 9.651], [9.664, 4.98, 11.568], [10.095, 0.689, 10.061], [4.459, 1.349, 6.807], [9.999, 2.518, 11.8], [0.972, 0.906, 5.531], [2.33, 5.785, 11.727], [0.024, 10.211, 6.109], [10.0, 0.095, 12.741], [4.045, 9.175, 6.578], [5.545, 0.444, 10.115], [6.815, 3.069, 7.587], [0.403, 8.743, 5.588], [2.076, 5.134, 7.948], [9.358, 0.05, 8.799], [3.682, 5.298, 8.169], [0.218, 3.483, 5.394], [10.279, 6.094, 5.705], [7.656, 1.917, 5.468], [3.525, 4.835, 12.04], [1.89, 9.696, 17.487], [5.08, 5.472, 11.864], [1.744, 1.168, 11.566], [0.621, 7.326, 6.328], [3.425, 3.338, 11.34], [6.419, 9.828, 10.908], [7.443, 7.436, 13.449], [5.846, 7.391, 13.885], [2.228, 7.192, 6.117], [0.115, 0.98, 11.612], [4.264, 2.882, 6.278], [7.805, 0.562, 6.332], [8.265, 0.832, 7.878], [9.82, 3.684, 10.654], [4.265, 0.834, 11.047], [3.548, 4.556, 13.701], [6.435, 10.212, 6.328], [4.238, 3.925, 7.536], [0.63, 9.18, 16.583], [4.31, 6.599, 7.416], [0.678, 7.718, 10.598], [3.308, 7.849, 7.126], [3.212, 1.802, 11.86], [1.133, 7.797, 9.149], [8.609, 3.206, 9.682], [7.058, 3.302, 6.016], [7.354, 8.532, 10.528], [1.145, 7.826, 15.928], [5.545, 3.432, 5.399], [0.199, 7.421, 7.912], [6.49, 4.578, 9.762], [9.935, 7.326, 19.995], [9.967, 0.27, 19.872], [4.36, 3.786, 22.08], [0.478, 3.788, 23.554], [5.982, 9.0, 19.484], [0.232, 6.044, 16.061], [5.776, 5.54, 21.597], [3.246, 5.535, 21.792], [2.92, 0.284, 23.603], [7.452, 5.56, 17.913], [7.024, 2.035, 23.18], [3.328, 3.739, 18.005], [8.497, 5.536, 21.792], [7.025, 9.034, 23.181], [7.15, 7.286, 19.789], [7.361, 2.407, 17.623], [4.655, 5.389, 18.005], [8.169, 7.284, 23.604], [5.729, 3.788, 23.552], [5.773, 2.038, 21.595], [8.766, 3.856, 18.246], [1.775, 9.033, 23.182], [9.987, 2.196, 17.981], [4.799, 2.179, 17.917], [1.774, 5.534, 23.183], [4.361, 7.286, 22.082], [4.542, 8.961, 18.025], [2.041, 0.282, 19.769], [1.774, 2.035, 23.18], [0.479, 0.288, 23.554], [4.648, 3.753, 19.928], [9.612, 3.786, 22.08], [9.611, 7.287, 22.081], [0.478, 7.29, 23.556], [0.524, 2.039, 21.597], [4.299, 7.223, 16.049], [10.05, 5.601, 18.132], [8.636, 7.251, 18.343], [6.035, 5.493, 19.512], [3.247, 9.034, 21.792], [7.239, 8.754, 17.728], [0.924, 5.617, 19.541], [8.17, 0.284, 23.603], [1.971, 3.878, 19.573], [0.849, 2.026, 19.482], [9.259, 4.335, 16.091], [2.919, 7.282, 23.605], [3.246, 2.037, 21.791], [2.081, 5.489, 17.474], [8.496, 9.036, 21.792], [3.555, 7.061, 17.912], [2.92, 3.785, 23.606], [10.11, 8.849, 17.929], [9.61, 0.286, 22.079], [4.659, 0.332, 19.85], [6.07, 2.112, 19.492], [4.538, 0.285, 16.147], [4.36, 0.286, 22.08], [5.728, 0.29, 23.553], [0.526, 5.54, 21.598], [8.497, 2.037, 21.79], [5.728, 7.289, 23.556], [0.883, 9.18, 19.568], [0.525, 9.039, 21.596], [1.956, 7.404, 19.282], [4.626, 7.207, 19.86], [7.025, 5.534, 23.182], [5.775, 9.039, 21.598], [7.862, 2.399, 14.255], [9.947, 3.809, 19.962], [8.171, 3.784, 23.605], [3.535, 0.409, 18.039], [8.02, 5.975, 13.86], [10.211, 10.252, 15.833], [0.286, 5.789, 14.115], [8.896, 10.374, 14.303], [1.211, 3.188, 14.337], [5.819, 8.983, 15.767], [7.314, 0.313, 15.824], [7.671, 5.584, 15.826], [7.248, 3.788, 19.733], [2.232, 1.994, 17.937], [9.014, 7.028, 16.326], [7.112, 0.302, 19.409], [3.465, 1.952, 13.498], [3.502, 3.28, 15.888], [6.023, 2.342, 15.634], [6.082, 4.505, 15.466], [0.565, 6.335, 12.126], [9.488, 3.842, 13.842], [4.851, 5.834, 14.666], [8.623, 0.366, 17.671]]}, "structure_after_r2SCAN": {"cell_angstrom": [10.5, 10.5, 29.0], "elements": "O Si Si O O Si Si O O Si O O Si O O O O O Si O O O O O O O O O Si O O Si O O O Si Si O O O Si O O O Si O O Si O O Si Si Si O Si O O O O Si O O Si Si Si O Si Si O O O O O O Hf O Hf Hf O O O O Hf Hf O Hf O O O O O O Hf Hf O O Hf Hf O O Hf O O Hf Hf O O O O Hf Hf O O Hf O O Hf O O O O O Hf O O Hf O Hf O Hf O O O O Hf O O O Hf O O O O Hf O O O Mg O Th O Mg O O O O O O Th O Mg Th Mg Th", "tags": "01110100000101101000111101010101000000001111011110100011100101011101100111221122212122111222121122112212222111121121112212121211122222121122112111111111111111111111", "positions_angstrom": [[0.079, 10.281, 7.746], [3.008, 3.297, 14.346], [5.7, 5.851, 10.297], [0.808, 3.672, 9.875], [1.404, 2.57, 7.543], [7.096, 3.177, 9.199], [5.028, 10.358, 7.111], [2.867, 2.865, 5.432], [10.083, 4.404, 7.766], [9.795, 4.608, 6.155], [2.537, 8.238, 8.515], [6.371, 1.859, 9.812], [1.362, 2.436, 5.921], [8.095, 7.912, 11.762], [8.07, 8.892, 14.18], [9.0, 10.304, 5.587], [6.43, 7.28, 9.951], [5.268, 10.115, 8.69], [1.043, 3.939, 8.342], [8.203, 4.44, 5.804], [8.52, 9.191, 9.361], [4.22, 5.612, 9.622], [9.753, 5.016, 11.498], [10.132, 0.709, 10.025], [4.459, 1.349, 6.807], [10.058, 2.526, 11.772], [0.972, 0.906, 5.531], [2.397, 5.824, 11.566], [0.024, 10.211, 6.109], [10.194, 0.064, 12.654], [4.045, 9.175, 6.578], [5.599, 0.451, 10.094], [6.815, 3.069, 7.587], [0.403, 8.743, 5.588], [2.076, 5.134, 7.948], [9.358, 0.05, 8.799], [3.682, 5.298, 8.169], [0.218, 3.483, 5.394], [10.279, 6.094, 5.705], [7.656, 1.917, 5.468], [3.606, 4.908, 11.932], [2.228, 9.894, 17.268], [5.165, 5.556, 11.81], [1.835, 1.272, 11.47], [0.621, 7.326, 6.328], [3.538, 3.4, 11.242], [6.504, 9.848, 10.869], [7.699, 7.55, 13.33], [6.109, 7.486, 13.744], [2.228, 7.192, 6.117], [0.218, 1.015, 11.545], [4.264, 2.882, 6.278], [7.805, 0.562, 6.332], [8.265, 0.832, 7.878], [9.862, 3.688, 10.634], [4.336, 0.85, 11.027], [3.669, 4.661, 13.586], [6.435, 10.212, 6.328], [4.238, 3.925, 7.536], [0.961, 9.373, 16.379], [4.31, 6.599, 7.416], [0.669, 7.828, 10.59], [3.308, 7.849, 7.126], [3.307, 1.877, 11.789], [1.123, 7.842, 9.139], [8.648, 3.195, 9.672], [7.058, 3.302, 6.016], [7.42, 8.551, 10.452], [1.449, 8.018, 15.697], [5.545, 3.432, 5.399], [0.199, 7.421, 7.912], [6.565, 4.607, 9.732], [10.341, 7.51, 19.804], [10.376, 0.447, 19.674], [4.806, 3.973, 21.892], [0.924, 3.976, 23.367], [6.369, 9.183, 19.295], [0.566, 6.239, 15.896], [6.221, 5.728, 21.41], [3.691, 5.723, 21.604], [3.365, 0.472, 23.415], [7.806, 5.744, 17.748], [7.469, 2.222, 22.993], [3.704, 3.921, 17.848], [8.943, 5.723, 21.605], [7.47, 9.222, 22.993], [7.552, 7.468, 19.633], [7.729, 2.562, 17.466], [5.027, 5.562, 17.847], [8.615, 7.472, 23.417], [6.174, 3.976, 23.365], [6.218, 2.226, 21.407], [9.142, 4.027, 18.076], [2.22, 9.221, 22.994], [10.359, 2.374, 17.815], [5.167, 2.347, 17.731], [2.22, 5.722, 22.995], [4.807, 7.473, 21.894], [4.903, 9.141, 17.831], [2.448, 0.444, 19.568], [2.22, 2.222, 22.993], [0.924, 0.476, 23.366], [5.061, 3.922, 19.747], [10.057, 3.973, 21.893], [10.056, 7.475, 21.893], [0.923, 7.478, 23.369], [0.969, 2.227, 21.409], [4.609, 7.358, 15.884], [10.411, 5.784, 17.948], [9.001, 7.433, 18.172], [6.429, 5.673, 19.334], [3.692, 9.222, 21.605], [7.6, 8.928, 17.565], [1.304, 5.794, 19.345], [8.615, 0.472, 23.415], [2.372, 4.062, 19.404], [1.24, 2.206, 19.295], [9.54, 4.492, 15.975], [3.365, 7.47, 23.417], [3.692, 2.225, 21.604], [2.443, 5.676, 17.312], [8.942, 9.224, 21.605], [3.928, 7.23, 17.759], [3.366, 3.972, 23.418], [10.476, 9.015, 17.736], [10.056, 0.474, 21.892], [5.059, 0.514, 19.66], [6.463, 2.293, 19.306], [4.834, 0.468, 15.939], [4.805, 0.474, 21.892], [6.173, 0.477, 23.366], [0.971, 5.728, 21.41], [8.942, 2.224, 21.603], [6.173, 7.476, 23.368], [1.278, 9.356, 19.371], [0.97, 9.226, 21.409], [2.347, 7.593, 19.107], [5.035, 7.398, 19.675], [7.47, 5.722, 22.994], [6.22, 9.226, 21.41], [8.192, 2.396, 14.133], [10.363, 4.01, 19.775], [8.616, 3.972, 23.417], [3.895, 0.588, 17.854], [8.33, 6.125, 13.752], [10.501, 10.441, 15.664], [0.569, 5.878, 13.984], [9.073, 10.587, 14.206], [1.42, 3.248, 14.308], [6.092, 9.136, 15.596], [7.58, 0.438, 15.73], [7.957, 5.754, 15.7], [7.65, 3.97, 19.567], [2.605, 2.176, 17.77], [9.34, 7.192, 16.15], [7.511, 0.48, 19.256], [3.618, 2.036, 13.404], [3.803, 3.419, 15.748], [6.332, 2.466, 15.504], [6.393, 4.634, 15.27], [0.658, 6.414, 12.044], [9.737, 3.942, 13.791], [5.104, 5.933, 14.498], [8.991, 0.534, 17.532]]}, "run_times": ["melt and quench of 2 cells with the learned potential PET-MAD, 64 runs (164 atoms): 2,047 to 6,307 s each on 4 vCPUs (AMD EPYC, Intel Xeon).", "r²SCAN relaxation, 128 runs (164 atoms): 174 to 1,179 s each on 16 vCPUs (AMD EPYC, Intel Xeon).", "HSE06 single point, 4 runs (164 atoms): 700 to 747 s each on 16 vCPUs (AMD EPYC)."]}